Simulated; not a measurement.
{"formula": "Fe2MnSb", "space_group": "Fm-3m", "property": "Bader charges", "method": {"name": "r²SCAN, with Bader's analysis of the density", "program": "our DFT code", "known_error": "In our tests on over 100 crystals, our DFT code's and VASP's mean charges of an element differed by 0.01 e in the median, and by about 0.3 e at most, in perchlorates, where our DFT code's match a calculation with all the electrons."}, "notes": ["A Bader charge is not an oxidation state: in a salt it's usually smaller, and in an alloy it also counts how the atoms share the space.", "Our own script averages the atoms' charges, and gives any maximum of the density on a bond between two like atoms of a non-metal or metalloid to those atoms.", "Electrons between the atoms, as in an electride, count as an atom's unless the density has a maximum there.", "The values leave out spin–orbit coupling.", "The remaining notes are on the crystal's structure and ground state.", "r²SCAN puts the magnetic metals Cr, Fe and Co too low in energy beside many of their compounds, so one that has been made can seem unstable, most of all where that element is among its competing phases.", "A non-collinear magnetic order, of which none was calculated, may be lower.", "r²SCAN can give a metal moments that are too large, or that the real one lacks, and can choose the wrong order."], "caution": "The crystal's structure or ground state is in some doubt; see the notes after the results.", "values": {"mean_charges_e": {"Fe": -0.06, "Mn": 0.46, "Sb": -0.34}, "mean_basin_volumes_Å3": {"Fe": 12.4, "Mn": 11.6, "Sb": 19.2}}, "structure": {"cell": {"a": 6.064}, "sites": [["Fe", "8c", 0.25, 0.25, 0.25], ["Mn", "4a", 0, 0, 0], ["Sb", "4b", 0.5, 0.5, 0.5]], "relaxed_in": "r²SCAN", "starting_structure": "a calculated one from the Alexandria database"}, "ground_state": {"method": "r²SCAN", "program": "our DFT code", "energy_above_hull_meV_per_atom": 282, "magnetic_order": "antiferromagnetic"}, "notes_on_the_results": {"notes": ["The remaining notes are on the crystal's structure and ground state.", "In its magnetic order, a distortion strains the crystal by up to 1.3% and shifts atoms by up to 0.07 Å, which is averaged out in the structure that is given."]}, "run_times": {"this_property": ["Our DFT code, r²SCAN single point with Bader charges (8 atoms, 768 k-points, spin-polarised): 2.9 min on 4 vCPUs (Intel Xeon)."]}}